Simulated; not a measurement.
{"formula": "MgSeO4", "space_group": "Cmcm", "property": "elastic stiffness", "method": {"name": "r²SCAN, from the stresses under strains of about 1% with the atoms relaxed, at 0 K", "program": "dft", "known_error": "In our tests of r²SCAN on semiconductors and insulators without moments, the bulk modulus was typically 6% from the measured one (167 crystals), and the shear modulus 4%, mostly too high (57)."}, "notes": ["The constants are the independent ones, in Voigt's notation, with x along a and y in the plane of a and b.", "The first three moduli are a polycrystal's, as Hill's means of Reuss's and Voigt's bounds, and they give the sound speeds and the Debye temperature. The hydrostatic bulk modulus is a single crystal's, in the limit of zero pressure. The minimum conductivity is Cahill's estimate of what vibrations alone would carry in the same solid fully disordered, at high temperature, and isn't the crystal's.", "An elastically stable crystal can still have unstable vibrations.", "The remaining notes are on the crystal's structure and ground state.", "The gap in r²SCAN is typically 20 to 30% too narrow, by our tests."], "values": {"bulk_modulus_GPa": 68.3, "shear_modulus_GPa": 47.0, "young_modulus_GPa": 115, "poisson_ratio": 0.22, "elastically_stable": true, "elastic_constants_GPa": {"C11": 215, "C12": 53.1, "C13": 37.8, "C22": 109, "C23": 31.7, "C33": 91.8, "C44": 55.9, "C55": 49.5, "C66": 40.4}, "density_g_per_cm3": 3.83, "hydrostatic_bulk_modulus_GPa": 63.2, "bulk_modulus_bounds_GPa": [63.2, 73.4], "shear_modulus_bounds_GPa": [45.3, 48.7], "universal_anisotropy_index": 0.54, "bulk_over_shear_modulus": 1.45, "young_moduli_along_x_y_z_GPa": [183, 89.9, 79.9], "linear_compressibilities_along_x_y_z_per_TPa": [1.75, 5.97, 8.11], "longitudinal_sound_speed_km_per_s": 5.85, "transverse_sound_speed_km_per_s": 3.5, "mean_sound_speed_km_per_s": 3.88, "debye_temperature_K": 503, "minimum_lattice_thermal_conductivity_W_per_m_K": 1.4}, "structure": {"cell": {"a": 5.441, "b": 8.197, "c": 6.504}, "sites": [["Mg", "4a", 0, 0, 0], ["Se", "4c", 0, 0.3517, 0.25], ["O", "8f", 0, 0.2444, 0.0406], ["O", "8g", 0.2472, 0.4717, 0.25]], "relaxed_in": "r²SCAN", "starting_structure": "a calculated one from the Materials Project"}, "ground_state": {"method": "r²SCAN", "program": "dft", "energy_above_hull_meV_per_atom": 0, "magnetic_order": "none"}, "run_times": {"this_property": ["r²SCAN relaxation in a fixed cell for the elastic constants, 7 runs (12 atoms, 144 k-points): from 5 s (1 step) to 12 s (5 steps) on 16 vCPUs (AMD EPYC), summing to 67 s."]}}